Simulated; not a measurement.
{"formula": "CsZnGaF6", "space_group": "Imma", "property": "Bader charges", "method": {"name": "r²SCAN, with Bader's analysis of the density", "program": "our DFT code", "known_error": "In our tests on over 100 crystals, our DFT code's and VASP's mean charges of an element differed by 0.01 e in the median, and by about 0.3 e at most, in perchlorates, where our DFT code's match a calculation with all the electrons."}, "notes": ["A Bader charge is not an oxidation state: in a salt it's usually smaller, and in an alloy it also counts how the atoms share the space.", "Our own script averages the atoms' charges, and gives any maximum of the density on a bond between two like atoms of a non-metal or metalloid to those atoms.", "The remaining notes are on the crystal's structure and ground state.", "The gap of a halide in r²SCAN is typically 25 to 35% too narrow, by our tests."], "values": {"mean_charges_e": {"Cs": 0.95, "Zn": 1.54, "Ga": 2.21, "F": -0.78}, "mean_basin_volumes_Å3": {"Cs": 37.2, "Zn": 8.5, "Ga": 6.4, "F": 14.2}}, "structure": {"cell": {"a": 7.255, "b": 7.326, "c": 10.336}, "sites": [["Cs", "4e", 0, 0.25, 0.6224], ["Zn", "4c", 0.25, 0.25, 0.25], ["Ga", "4a", 0, 0, 0], ["F", "4e", 0, 0.25, 0.3248], ["F", "4e", 0, 0.25, 0.9423], ["F", "16j", 0.1848, 0.0461, 0.1221]], "relaxed_in": "r²SCAN", "starting_structure": "a calculated one from the Alexandria database"}, "ground_state": {"method": "r²SCAN", "program": "our DFT code", "energy_above_hull_meV_per_atom": 0, "magnetic_order": "none"}, "run_times": {"this_property": ["Our DFT code, r²SCAN single point with Bader charges (18 atoms, 5×5×5 k-mesh): 34 s on 4 vCPUs (Intel Xeon)."]}}